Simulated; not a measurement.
{"formula": "TlYCdCl6", "space_group": "P-31c", "property": "effective masses", "method": {"name": "r²SCAN+rVV10 without spin–orbit coupling or phonons, as the bare bands' conductivity masses, averaged over each edge's carriers at 300 K", "program": "The DFT code and BoltzTraP2 26.3.1", "known_error": "In our tests against HSE06 with spin–orbit coupling, r²SCAN's mean masses were 8% off for the electrons of 12 semiconductors and 13% off for the holes of nine, which were mostly too light."}, "notes": ["A carrier's mass is the harmonic mean over directions.", "The distance to the next band is the least at one k-point, among the states within 0.1 eV of the edge.", "Spin–orbit coupling on its heavy atoms can change the masses markedly.", "The remaining notes are on the crystal's structure and ground state.", "The gap of a halide in r²SCAN+rVV10 is typically 25 to 35% too narrow, by our tests."], "values": {"electron_mass_mₑ": 0.81, "electron_masses_by_direction_mₑ": {"in the ab plane": 0.65, "along c": 1.6}, "electron_density_of_states_mass_mₑ": 0.82, "effective_density_of_conduction_states_at_300_K_per_cm3": 1.9e+19, "conduction_bottom_at": "Γ", "distance_to_the_next_conduction_band_eV": 0.07, "hole_mass_mₑ": 1.4, "hole_masses_by_direction_mₑ": {"in the ab plane": 1.9, "along c": 0.9}, "hole_density_of_states_mass_mₑ": 2.8, "effective_density_of_valence_states_at_300_K_per_cm3": 1.2e+20, "valence_top_at": "Γ", "distance_to_the_next_valence_band_eV": 0.3}, "structure": {"cell": {"a": 6.872, "c": 13.321}, "sites": [["Tl", "2b", 0, 0, 0], ["Y", "2c", "1/3", "2/3", 0.25], ["Cd", "2d", "2/3", "1/3", 0.25], ["Cl", "12i", -0.0012, 0.3755, 0.1361]], "relaxed_in": "r²SCAN+rVV10", "starting_structure": "a calculated one from the Alexandria database"}, "ground_state": {"method": "r²SCAN+rVV10", "program": "dft", "energy_above_hull_meV_per_atom": 38, "magnetic_order": "none"}, "run_times": {"this_property": ["r²SCAN+rVV10 single point with band energies, 6 runs (18 atoms, 32 k-points): from 10 s (bands at 24 k-points) to 55 s (bands at 320 k-points) on 16 vCPUs, summing to 2.3 min.", "BoltzTraP2, band interpolation and Boltzmann transport (18 atoms, 4 bands, 250 irreducible k-points): 16 s on 4 vCPUs (AMD EPYC).", "Together these used 38 vCPU-minutes."]}}